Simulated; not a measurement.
{"formula": "Na2MoO4", "space_group": "Fd-3m", "property": "relaxed structure and ground state", "method": {"name": "r²SCANh", "program": "dft", "in_general": "The crystal is relaxed with density functional theory in a plane-wave PAW code, using r²SCANh, a hybrid of r²SCAN with a tenth of exact exchange, with spin. DFT starts from a learned potential's guess (PET-MAD or PET-OMat) where that lies near the starting structure, and from the starting structure too where the guess goes far. A few collinear magnetic orders are tried wherever a moment survives, and the relaxation keeps the starting symmetry unless such an order lowers it. All this is at 0 K, for perfectly ordered crystals, without zero-point energy, spin–orbit coupling, a Hubbard U or long-range dispersion forces. Here r²SCAN relaxes each crystal first and searches its magnetic orders. r²SCANh then relaxes it again on a coarser k-mesh, and its energy is corrected to the usual mesh by the change that r²SCAN shows between the two. That leaves an error of about 2 meV per atom in an insulator, and up to 20 in a metal. Where both functionals give a crystal no moments and a gap of over 0.15 eV, and r²SCAN shows that the coarser mesh displaces its structure, that is corrected in the same way."}, "values": {"volume_Å3_per_atom": 13.23, "density_g_per_cm3": 3.69, "formation_energy_eV_per_atom": -2.218, "band_gap_eV": 5.82, "least_direct_gap_eV": 5.83, "magnetic_order": "none"}, "structure": {"origin_choice": 2, "cell": {"a": 9.049}, "sites": [["Na", "16c", 0, 0, 0], ["Mo", "8b", 0.375, 0.375, 0.375], ["O", "32e", 0.2623, 0.2623, 0.2623]], "relaxed_in": "r²SCANh", "starting_structure": "a measured one from the Crystallography Open Database", "before_relaxation": {"space_group": "Fd-3m", "origin_choice": 2, "cell": {"a": 9.109}, "sites": [["Na", "16c", 0, 0, 0], ["Mo", "8b", 0.375, 0.375, 0.375], ["O", "32e", 0.2627, 0.2627, 0.2627]]}}, "measured": ["Measured at 298 K: a = 9.109 Å (Fortes, Acta Crystallographica E, 2015; COD 2240655). The relaxed volume is 2.0% smaller. In the measured cell, the relaxed fractional coordinates put every atom within 0.01 Å of its measured place."], "notes_on_the_results": {"notes": ["Relaxed Na₂MoO₄: space group Fd-3m, 14 atoms in the primitive cell, 13.23 Å³ per atom, 3.69 g/cm³", "Neighbours: Na has 6 O at 2.38 Å [NaO₆ octahedron, angles 85 to 95°]. Mo has 4 O at 1.77 Å [MoO₄ tetrahedron]. O has 1 Mo at 1.77 Å and 3 Na at 2.38 Å. The shortest Na–Na distance is 3.20 Å, Na–Mo 3.75 Å and Mo–Mo 3.92 Å.", "Formation energy: −2.218 eV per atom, from bcc Na (space group Im-3m), bcc Mo (space group Im-3m) and O₂ molecules.", "Magnetism: no moments.", "r²SCAN had relaxed the crystal to 13.31 Å³ per atom.", "Band gap (r²SCANh): 5.82 eV, indirect, from Γ to a point near k = (0.48, 0, 0). The least direct gap is 5.83 eV, at a point near k = (0.1, 0, 0). On this structure r²SCAN's gap is 4.95 eV, and its least direct gap is 4.96 eV. Here k is in the reciprocal axes of the conventional cell."]}, "run_times": {"this_calculation": ["r²SCAN single point, 4 runs (14 atoms): from 3 s (6×6×6 k-mesh) to 16 s (4×4×4 k-mesh, spin-polarised) on 4 vCPUs, summing to 25 s.", "r²SCAN relaxation (14 atoms, 4×4×4 k-mesh, 4 steps): 7 s on 4 vCPUs (AMD EPYC).", "r²SCANh relaxation (14 atoms, 16 k-points, 4 steps): 21 s on 16 vCPUs (Intel Xeon).", "r²SCAN single point with band energies, 2 runs (14 atoms, 4×4×4 k-mesh): 3 s (bands at 12 k-points) and 4 s (bands at 33 k-points) on 4 vCPUs (AMD EPYC).", "r²SCANh single point with band energies (14 atoms, 3×3×3 k-mesh, bands at 3 k-points): 16 s on 16 vCPUs (Intel Xeon).", "Together these used 12 vCPU-minutes."]}}